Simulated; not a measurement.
{"material": "amorphous Tb₀.₇Hf₀.₃O₁N₀.₄₃ on 4H-SiC", "family": "amorphous insulators on GaN and silicon carbide", "design": {"channel": "4H-SiC", "host": "Tb", "guest": "Hf", "share": 0.3, "nitrogen": 0.3}, "what": "one periodic stack of amorphous Tb₀.₇Hf₀.₃O₁N₀.₄₃ and 4H-SiC(0001), with two interfaces", "formula": "Hf12Tb28C120H24N20O48Si120", "method": "Quenched from the melt with the learned potential PET-MAD, and partly relaxed in r²SCAN (our DFT code) with the channel's inner planes held. The barriers use this stack's line-up, HSE06 edges for the channel, and dielectric-dependent PBE0 edges for the vibrating glass. The channel is two mirrored halves, whose backs are capped with hydrogen and face each other across a gap.", "check_against_measurements": {"summary": "Barriers for holes were compared with 18 photoemission values from three groups, mostly of simple oxides on GaN. A change of insulator within one group's values was 0.63 eV off, against 1.03 eV for predicting no change, but among the metal oxides alone it was hardly better than predicting no change. Barriers for electrons failed the same check (1.6 eV off, no better than no change), and oxynitrides, the interface's own dipole and the other properties are unchecked.", "properties": {"barrier for holes": {"bar": "missed, with an error in a change of 0.63 eV, where 0.5 was allowed and predicting no change gives 1.03", "least_change_taken_as_resolved": "0.65 eV"}}, "failed": {"barrier for electrons": "an error in a change of 1.63 eV, against a bar of 0.50 and 1.60 for predicting no change"}}, "known_limit": "Against 12 measured cases on GaN and SiC, ten of this method's conduction edges were within about 0.8 eV, as often high as low. MgO's was about 3 eV too low, and that of an oxide of Al and Ti 1.5 eV too high. So a change in the barrier for electrons between insulators was no better than predicting none. Where our DFT code holds a lanthanide's 4f shell in the core, it uses pslibrary's PAW files with an added f projector. That projector was set by agreement with VASP, so a repeat in VASP isn't wholly independent.", "caveats": ["The learned potential treated Tb as Y. DFT has Tb with its 4f shell in the core, so the edges leave out any 4f levels.", "By our own rule, a cell is partly crystallised if its cations' strongest Bragg peak is over half a perfect crystal's. Glassy ones have 0.15 to 0.4 of it, and some lie between.", "The hybrid's gaps of these glasses can miss those of real films by about 2 eV either way. Silica's is 9.9 eV against a measured 8.9 (Afanas'ev and Stesmans, 2000), and MgO's barriers on GaN are 2.3 eV for holes and 0.1 for electrons, against a measured 1.2 and 2.8 (Supardan and colleagues, 2019)."], "quench_ps": 13.8, "partly_crystallised": false, "strongest_bragg_peak_of_the_cations": 0.295, "barriers_ev": {"electrons": 0.077, "holes": 0.618}, "r2scan_gap_at_one_k_point_ev": 1.044, "largest_force_left_ev_angstrom": 0.11, "structure_from_learned_potential": {"lattice_angstrom": [[9.228, 5.328, 0.0], [-9.228, 5.328, 0.0], [0.0, 0.0, 45.944]], "sites_fractional": [["Si", 0.9971, 0.498, 0.5979], ["Si", 0.1644, 0.8328, 0.5988], ["Si", 0.9981, 0.0011, 0.5942], ["Si", 0.1602, 0.3325, 0.5953], ["Si", 0.3282, 0.664, 0.5977], ["Si", 0.3345, 0.1672, 0.5966], ["Si", 0.4972, 0.5004, 0.5981], ["Si", 0.6597, 0.8306, 0.5983], ["Si", 0.5032, 0.0016, 0.5976], ["Si", 0.6655, 0.3359, 0.5965], ["Si", 0.8305, 0.6705, 0.5986], ["Si", 0.8322, 0.1682, 0.5925], ["C", 0.1632, 0.6652, 0.5839], ["C", 0.3333, 0.999, 0.5837], ["C", 0.1668, 0.1675, 0.582], ["C", 0.3309, 0.5, 0.5832], ["C", 0.4959, 0.8315, 0.5837], ["C", 0.4994, 0.3349, 0.5829], ["C", 0.664, 0.6677, 0.5834], ["C", 0.8273, 0.9974, 0.5826], ["C", 0.6651, 0.1692, 0.5822], ["C", 0.8329, 0.503, 0.5841], ["C", 0.9985, 0.833, 0.5831], ["C", 0.9967, 0.3352, 0.5811], ["Si", 0.166, 0.6664, 0.5425], ["Si", 0.3331, 0.9993, 0.5424], ["Si", 0.1674, 0.1669, 0.5414], ["Si", 0.3334, 0.5005, 0.5421], ["Si", 0.4988, 0.8324, 0.5423], ["Si", 0.4999, 0.3339, 0.542], ["Si", 0.6661, 0.6668, 0.5424], ["Si", 0.8317, 0.999, 0.5414], ["Si", 0.6662, 0.1671, 0.5413], ["Si", 0.8335, 0.501, 0.5424], ["Si", 0.9998, 0.8326, 0.5421], ["Si", 0.9995, 0.3341, 0.5408], ["C", 0.1667, 0.5, 0.5281], ["C", 0.3333, 0.8333, 0.5281], ["C", 0.1667, 1.0, 0.5281], ["C", 0.3333, 0.3333, 0.5281], ["C", 0.5, 0.6667, 0.5281], ["C", 0.5, 0.1667, 0.5281], ["C", 0.6667, 0.5, 0.5281], ["C", 0.8333, 0.8333, 0.5281], ["C", 0.6667, 1.0, 0.5281], ["C", 0.8333, 0.3333, 0.5281], ["C", 0.0, 0.6667, 0.5281], ["C", 0.0, 0.1667, 0.5281], ["Si", 0.1667, 0.5, 0.4869], ["Si", 0.3333, 0.8333, 0.4869], ["Si", 0.1667, 1.0, 0.4869], ["Si", 0.3333, 0.3333, 0.4869], ["Si", 0.5, 0.6667, 0.4869], ["Si", 0.5, 0.1667, 0.4869], ["Si", 0.6667, 0.5, 0.4869], ["Si", 0.8333, 0.8333, 0.4869], ["Si", 0.6667, 1.0, 0.4869], ["Si", 0.8333, 0.3333, 0.4869], ["Si", 0.0, 0.6667, 0.4869], ["Si", 0.0, 0.1667, 0.4869], ["C", 0.1667, 0.6667, 0.4731], ["C", 0.3333, 0.0, 0.4731], ["C", 0.1667, 0.1667, 0.4731], ["C", 0.3333, 0.5, 0.4731], ["C", 0.5, 0.8333, 0.4731], ["C", 0.5, 0.3333, 0.4731], ["C", 0.6667, 0.6667, 0.4731], ["C", 0.8333, 0.0, 0.4731], ["C", 0.6667, 0.1667, 0.4731], ["C", 0.8333, 0.5, 0.4731], ["C", 0.0, 0.8333, 0.4731], ["C", 0.0, 0.3333, 0.4731], ["Si", 0.1667, 0.6667, 0.4321], ["Si", 0.3333, 0.0, 0.4321], ["Si", 0.1667, 0.1667, 0.4321], ["Si", 0.3333, 0.5, 0.4321], ["Si", 0.5, 0.8333, 0.4321], ["Si", 0.5, 0.3333, 0.4321], ["Si", 0.6667, 0.6667, 0.4321], ["Si", 0.8333, 0.0, 0.4321], ["Si", 0.6667, 0.1667, 0.4321], ["Si", 0.8333, 0.5, 0.4321], ["Si", 0.0, 0.8333, 0.4321], ["Si", 0.0, 0.3333, 0.4321], ["C", 1.0, 0.5, 0.4185], ["C", 0.1667, 0.8333, 0.4185], ["C", 0.0, 0.0, 0.4185], ["C", 0.1667, 0.3333, 0.4185], ["C", 0.3333, 0.6667, 0.4185], ["C", 0.3333, 0.1667, 0.4185], ["C", 0.5, 0.5, 0.4185], ["C", 0.6667, 0.8333, 0.4185], ["C", 0.5, 1.0, 0.4185], ["C", 0.6667, 0.3333, 0.4185], ["C", 0.8333, 0.6667, 0.4185], ["C", 0.8333, 0.1667, 0.4185], ["Si", 1.0, 0.5, 0.3773], ["Si", 0.1667, 0.8333, 0.3773], ["Si", 0.0, 0.0, 0.3773], ["Si", 0.1667, 0.3333, 0.3773], ["Si", 0.3333, 0.6667, 0.3773], ["Si", 0.3333, 0.1667, 0.3773], ["Si", 0.5, 0.5, 0.3773], ["Si", 0.6667, 0.8333, 0.3773], ["Si", 0.5, 1.0, 0.3773], ["Si", 0.6667, 0.3333, 0.3773], ["Si", 0.8333, 0.6667, 0.3773], ["Si", 0.8333, 0.1667, 0.3773], ["C", 0.1667, 0.6667, 0.3635], ["C", 0.3333, 0.0, 0.3635], ["C", 0.1667, 0.1667, 0.3635], ["C", 0.3333, 0.5, 0.3635], ["C", 0.5, 0.8333, 0.3635], ["C", 0.5, 0.3333, 0.3635], ["C", 0.6667, 0.6667, 0.3635], ["C", 0.8333, 0.0, 0.3635], ["C", 0.6667, 0.1667, 0.3635], ["C", 0.8333, 0.5, 0.3635], ["C", 0.0, 0.8333, 0.3635], ["C", 0.0, 0.3333, 0.3635], ["H", 0.1667, 0.6667, 0.3402], ["H", 0.3333, 0.0, 0.3402], ["H", 0.1667, 0.1667, 0.3402], ["H", 0.3333, 0.5, 0.3402], ["H", 0.5, 0.8333, 0.3402], ["H", 0.5, 0.3333, 0.3402], ["H", 0.6667, 0.6667, 0.3402], ["H", 0.8333, 0.0, 0.3402], ["H", 0.6667, 0.1667, 0.3402], ["H", 0.8333, 0.5, 0.3402], ["H", 0.0, 0.8333, 0.3402], ["H", 0.0, 0.3333, 0.3402], ["Si", 0.007, 0.5085, 0.0004], ["Si", 0.1692, 0.8367, 0.0006], ["Si", 0.0025, 0.0027, 0.0025], ["Si", 0.1515, 0.3203, 0.9985], ["Si", 0.3396, 0.6667, 0.9966], ["Si", 0.3347, 0.1712, 0.9966], ["Si", 0.4987, 0.5011, 0.9993], ["Si", 0.6716, 0.8471, 0.9999], ["Si", 0.5008, 0.0011, 0.0002], ["Si", 0.665, 0.3366, 0.9989], ["Si", 0.8265, 0.6683, 0.9957], ["Si", 0.8306, 0.1807, 0.0016], ["C", 0.1738, 0.6724, 0.0133], ["C", 0.3341, 0.0046, 0.0131], ["C", 0.1694, 0.1663, 0.0139], ["C", 0.3277, 0.4946, 0.012], ["C", 0.501, 0.8351, 0.0135], ["C", 0.4996, 0.3358, 0.0128], ["C", 0.6648, 0.6723, 0.0124], ["C", 0.8379, 0.0113, 0.0137], ["C", 0.6618, 0.17, 0.0145], ["C", 0.8337, 0.5041, 0.012], ["C", 0.9972, 0.831, 0.0127], ["C", 0.9995, 0.3394, 0.0148], ["Si", 0.1687, 0.6677, 0.0544], ["Si", 0.3336, 0.0013, 0.0543], ["Si", 0.1681, 0.167, 0.0547], ["Si", 0.3321, 0.4989, 0.0536], ["Si", 0.4995, 0.8327, 0.0544], ["Si", 0.4995, 0.3334, 0.0541], ["Si", 0.6661, 0.6673, 0.0539], ["Si", 0.8345, 0.002, 0.0551], ["Si", 0.6656, 0.1675, 0.0551], ["Si", 0.8331, 0.501, 0.0538], ["Si", 0.9992, 0.8324, 0.0545], ["Si", 0.0004, 0.3347, 0.0551], ["C", 0.1667, 0.5, 0.0684], ["C", 0.3333, 0.8333, 0.0684], ["C", 0.1667, 1.0, 0.0684], ["C", 0.3333, 0.3333, 0.0684], ["C", 0.5, 0.6667, 0.0684], ["C", 0.5, 0.1667, 0.0684], ["C", 0.6667, 0.5, 0.0684], ["C", 0.8333, 0.8333, 0.0684], ["C", 0.6667, 1.0, 0.0684], ["C", 0.8333, 0.3333, 0.0684], ["C", 0.0, 0.6667, 0.0684], ["C", 0.0, 0.1667, 0.0684], ["Si", 0.1667, 0.5, 0.1096], ["Si", 0.3333, 0.8333, 0.1096], ["Si", 0.1667, 1.0, 0.1096], ["Si", 0.3333, 0.3333, 0.1096], ["Si", 0.5, 0.6667, 0.1096], ["Si", 0.5, 0.1667, 0.1096], ["Si", 0.6667, 0.5, 0.1096], ["Si", 0.8333, 0.8333, 0.1096], ["Si", 0.6667, 1.0, 0.1096], ["Si", 0.8333, 0.3333, 0.1096], ["Si", 0.0, 0.6667, 0.1096], ["Si", 0.0, 0.1667, 0.1096], ["C", 0.1667, 0.6667, 0.1233], ["C", 0.3333, 0.0, 0.1233], ["C", 0.1667, 0.1667, 0.1233], ["C", 0.3333, 0.5, 0.1233], ["C", 0.5, 0.8333, 0.1233], ["C", 0.5, 0.3333, 0.1233], ["C", 0.6667, 0.6667, 0.1233], ["C", 0.8333, 0.0, 0.1233], ["C", 0.6667, 0.1667, 0.1233], ["C", 0.8333, 0.5, 0.1233], ["C", 0.0, 0.8333, 0.1233], ["C", 0.0, 0.3333, 0.1233], ["Si", 0.1667, 0.6667, 0.1644], ["Si", 0.3333, 0.0, 0.1644], ["Si", 0.1667, 0.1667, 0.1644], ["Si", 0.3333, 0.5, 0.1644], ["Si", 0.5, 0.8333, 0.1644], ["Si", 0.5, 0.3333, 0.1644], ["Si", 0.6667, 0.6667, 0.1644], ["Si", 0.8333, 0.0, 0.1644], ["Si", 0.6667, 0.1667, 0.1644], ["Si", 0.8333, 0.5, 0.1644], ["Si", 0.0, 0.8333, 0.1644], ["Si", 0.0, 0.3333, 0.1644], ["C", 1.0, 0.5, 0.178], ["C", 0.1667, 0.8333, 0.178], ["C", 0.0, 0.0, 0.178], ["C", 0.1667, 0.3333, 0.178], ["C", 0.3333, 0.6667, 0.178], ["C", 0.3333, 0.1667, 0.178], ["C", 0.5, 0.5, 0.178], ["C", 0.6667, 0.8333, 0.178], ["C", 0.5, 1.0, 0.178], ["C", 0.6667, 0.3333, 0.178], ["C", 0.8333, 0.6667, 0.178], ["C", 0.8333, 0.1667, 0.178], ["Si", 1.0, 0.5, 0.2192], ["Si", 0.1667, 0.8333, 0.2192], ["Si", 0.0, 0.0, 0.2192], ["Si", 0.1667, 0.3333, 0.2192], ["Si", 0.3333, 0.6667, 0.2192], ["Si", 0.3333, 0.1667, 0.2192], ["Si", 0.5, 0.5, 0.2192], ["Si", 0.6667, 0.8333, 0.2192], ["Si", 0.5, 1.0, 0.2192], ["Si", 0.6667, 0.3333, 0.2192], ["Si", 0.8333, 0.6667, 0.2192], ["Si", 0.8333, 0.1667, 0.2192], ["C", 0.1667, 0.6667, 0.2329], ["C", 0.3333, 0.0, 0.2329], ["C", 0.1667, 0.1667, 0.2329], ["C", 0.3333, 0.5, 0.2329], ["C", 0.5, 0.8333, 0.2329], ["C", 0.5, 0.3333, 0.2329], ["C", 0.6667, 0.6667, 0.2329], ["C", 0.8333, 0.0, 0.2329], ["C", 0.6667, 0.1667, 0.2329], ["C", 0.8333, 0.5, 0.2329], ["C", 0.0, 0.8333, 0.2329], ["C", 0.0, 0.3333, 0.2329], ["H", 0.1667, 0.6667, 0.2562], ["H", 0.3333, 0.0, 0.2562], ["H", 0.1667, 0.1667, 0.2562], ["H", 0.3333, 0.5, 0.2562], ["H", 0.5, 0.8333, 0.2562], ["H", 0.5, 0.3333, 0.2562], ["H", 0.6667, 0.6667, 0.2562], ["H", 0.8333, 0.0, 0.2562], ["H", 0.6667, 0.1667, 0.2562], ["H", 0.8333, 0.5, 0.2562], ["H", 0.0, 0.8333, 0.2562], ["H", 0.0, 0.3333, 0.2562], ["O", 0.0247, 0.5199, 0.9649], ["Tb", 0.4729, 0.8281, 0.6652], ["O", 0.6951, 0.887, 0.965], ["N", 0.465, 0.1309, 0.9011], ["O", 0.2874, 0.6387, 0.6937], ["O", 0.1537, 0.0283, 0.8663], ["O", 0.5024, 0.998, 0.9647], ["Tb", 0.8307, 0.1399, 0.8108], ["Hf", 0.0671, 0.5392, 0.7286], ["O", 0.6665, 0.3323, 0.6324], ["Tb", 0.8703, 0.5691, 0.8702], ["Tb", 0.3779, 0.8789, 0.7344], ["Tb", 0.8711, 0.7907, 0.8118], ["O", 0.3741, 0.6508, 0.8299], ["O", 0.5168, 0.1123, 0.7441], ["N", 0.1781, 0.1124, 0.7409], ["O", 0.2769, 0.9315, 0.7746], ["O", 0.7922, 0.6866, 0.6927], ["O", 0.248, 0.3399, 0.7943], ["O", 0.8223, 0.6776, 0.634], ["O", 0.8608, 0.8995, 0.9164], ["Hf", 0.0893, 0.9064, 0.759], ["O", 0.2514, 0.3792, 0.8565], ["Tb", 0.1279, 0.8517, 0.6798], ["N", 0.3428, 0.1759, 0.9588], ["O", 0.1291, 0.3757, 0.7405], ["N", 0.0613, 0.0185, 0.6835], ["Tb", 0.9065, 0.0992, 0.9423], ["Tb", 0.8371, 0.8783, 0.6645], ["O", 0.7207, 0.5513, 0.8148], ["Tb", 0.8139, 0.2657, 0.6588], ["N", 0.9272, 0.4146, 0.8445], ["Tb", 0.6475, 0.4995, 0.6646], ["N", 0.1099, 0.2731, 0.9628], ["N", 0.5799, 0.8025, 0.8747], ["O", 0.5074, 0.8908, 0.7832], ["N", 0.2241, 0.8669, 0.9087], ["Tb", 0.9977, 0.8126, 0.9316], ["Tb", 0.488, 0.1044, 0.7966], ["Hf", 0.5413, 0.8568, 0.8347], ["Hf", 0.0417, 0.349, 0.871], ["N", 0.3378, 0.1687, 0.634], ["N", 0.532, 0.0158, 0.6343], ["O", 0.8769, 0.7696, 0.859], ["N", 0.3689, 0.9626, 0.6878], ["O", 0.6362, 0.0843, 0.8366], ["O", 0.4223, 0.2355, 0.821], ["Tb", 0.4903, 0.4513, 0.7989], ["Tb", 0.4217, 0.2369, 0.7257], ["O", 0.5503, 0.8205, 0.7246], ["O", 0.9688, 0.6077, 0.912], ["Tb", 0.6409, 0.713, 0.9365], ["O", 0.6642, 0.3403, 0.9628], ["O", 0.3555, 0.9041, 0.8359], ["O", 0.8092, 0.0739, 0.6798], ["Tb", 0.0072, 0.1789, 0.7075], ["Tb", 0.2905, 0.4445, 0.9404], ["Hf", 0.0996, 0.204, 0.7676], ["Tb", 0.8533, 0.3864, 0.9359], ["O", 0.2157, 0.3345, 0.6843], ["O", 0.6523, 0.8303, 0.6341], ["O", 0.2516, 0.6506, 0.7556], ["O", 0.028, 0.7135, 0.7968], ["Tb", 0.1994, 0.1822, 0.833], ["N", 0.2077, 0.5238, 0.8978], ["O", 0.9942, 0.4782, 0.6336], ["Tb", 0.8351, 0.9377, 0.8717], ["O", 0.501, 0.5013, 0.6331], ["O", 0.1739, 0.8425, 0.9644], ["N", 0.8807, 0.2234, 0.902], ["N", 0.8591, 0.0989, 0.7576], ["O", 0.5448, 0.3695, 0.7617], ["Tb", 0.3858, 0.5639, 0.7292], ["O", 0.1599, 0.8276, 0.6337], ["O", 0.5013, 0.4967, 0.9629], ["N", 0.8125, 0.675, 0.9589], ["Hf", 0.3641, 0.0169, 0.9398], ["N", 0.1348, 0.325, 0.6313], ["Tb", 0.857, 0.4749, 0.7983], ["O", 0.7108, 0.3973, 0.8972], ["Hf", 0.3849, 0.5765, 0.8736], ["O", 0.6251, 0.2794, 0.6872], ["O", 0.9943, 0.01, 0.6293], ["Hf", 0.1631, 0.4772, 0.6624], ["O", 0.1099, 0.7688, 0.726], ["Hf", 0.6739, 0.8672, 0.765], ["Tb", 0.7254, 0.587, 0.737], ["O", 0.7261, 0.2448, 0.7877], ["O", 0.8175, 0.2025, 0.9667], ["Hf", 0.3046, 0.9833, 0.8736], ["O", 0.9742, 0.1556, 0.8471], ["N", 0.8755, 0.478, 0.7475], ["O", 0.8569, 0.8031, 0.76], ["O", 0.0601, 0.0227, 0.7955], ["Hf", 0.1709, 0.1771, 0.6526], ["Tb", 0.2471, 0.7355, 0.8002], ["Tb", 0.1901, 0.67, 0.9309], ["O", 0.5128, 0.4675, 0.7082], ["Hf", 0.4701, 0.1265, 0.6591], ["O", 0.4766, 0.5099, 0.9056], ["Tb", 0.5277, 0.3485, 0.9275], ["Tb", 0.749, 0.2355, 0.7405], ["N", 0.9857, 0.3969, 0.6916], ["Tb", 0.6783, 0.195, 0.8783], ["N", 0.7278, 0.8928, 0.8123], ["O", 0.5626, 0.6382, 0.764], ["O", 0.3203, 0.6569, 0.6339], ["N", 0.3518, 0.6581, 0.9597]]}, "structure_after_r2scan": {"lattice_angstrom": [[9.228, 5.328, 0.0], [-9.228, 5.328, 0.0], [0.0, 0.0, 45.944]], "sites_fractional": [["Si", 0.9975, 0.4972, 0.5984], ["Si", 0.1649, 0.8306, 0.5988], ["Si", 0.9998, 0.9987, 0.5943], ["Si", 0.1616, 0.3294, 0.5956], ["Si", 0.3279, 0.6609, 0.5976], ["Si", 0.3363, 0.1648, 0.597], ["Si", 0.4984, 0.4987, 0.5983], ["Si", 0.6595, 0.827, 0.598], ["Si", 0.5025, 0.9975, 0.5974], ["Si", 0.6667, 0.3352, 0.5967], ["Si", 0.8312, 0.6687, 0.5984], ["Si", 0.8326, 0.1647, 0.5874], ["C", 0.1634, 0.6631, 0.584], ["C", 0.334, 0.9968, 0.5837], ["C", 0.1678, 0.1653, 0.5823], ["C", 0.3313, 0.4975, 0.5834], ["C", 0.4961, 0.8288, 0.5836], ["C", 0.5003, 0.3332, 0.5832], ["C", 0.6645, 0.6655, 0.5834], ["C", 0.8284, 0.9949, 0.5825], ["C", 0.6659, 0.1672, 0.5824], ["C", 0.8336, 0.5013, 0.5843], ["C", 0.9991, 0.8313, 0.5831], ["C", 0.9977, 0.3334, 0.5814], ["Si", 0.1658, 0.6662, 0.5426], ["Si", 0.3329, 0.9986, 0.5425], ["Si", 0.1682, 0.1666, 0.5416], ["Si", 0.3337, 0.4998, 0.5423], ["Si", 0.4982, 0.8314, 0.5423], ["Si", 0.5002, 0.334, 0.5422], ["Si", 0.6657, 0.6661, 0.5424], ["Si", 0.8319, 0.9979, 0.5407], ["Si", 0.6658, 0.1671, 0.5407], ["Si", 0.8337, 0.5012, 0.5425], ["Si", 0.0003, 0.8324, 0.5422], ["Si", 0.0002, 0.3345, 0.5405], ["C", 0.1667, 0.5, 0.5281], ["C", 0.3333, 0.8333, 0.5281], ["C", 0.1667, 1.0, 0.5281], ["C", 0.3333, 0.3333, 0.5281], ["C", 0.5, 0.6667, 0.5281], ["C", 0.5, 0.1667, 0.5281], ["C", 0.6667, 0.5, 0.5281], ["C", 0.8333, 0.8333, 0.5281], ["C", 0.6667, 1.0, 0.5281], ["C", 0.8333, 0.3333, 0.5281], ["C", 0.0, 0.6667, 0.5281], ["C", 0.0, 0.1667, 0.5281], ["Si", 0.1667, 0.5, 0.4869], ["Si", 0.3333, 0.8333, 0.4869], ["Si", 0.1667, 1.0, 0.4869], ["Si", 0.3333, 0.3333, 0.4869], ["Si", 0.5, 0.6667, 0.4869], ["Si", 0.5, 0.1667, 0.4869], ["Si", 0.6667, 0.5, 0.4869], ["Si", 0.8333, 0.8333, 0.4869], ["Si", 0.6667, 1.0, 0.4869], ["Si", 0.8333, 0.3333, 0.4869], ["Si", 0.0, 0.6667, 0.4869], ["Si", 0.0, 0.1667, 0.4869], ["C", 0.1667, 0.6667, 0.4731], ["C", 0.3333, 0.0, 0.4731], ["C", 0.1667, 0.1667, 0.4731], ["C", 0.3333, 0.5, 0.4731], ["C", 0.5, 0.8333, 0.4731], ["C", 0.5, 0.3333, 0.4731], ["C", 0.6667, 0.6667, 0.4731], ["C", 0.8333, 0.0, 0.4731], ["C", 0.6667, 0.1667, 0.4731], ["C", 0.8333, 0.5, 0.4731], ["C", 0.0, 0.8333, 0.4731], ["C", 0.0, 0.3333, 0.4731], ["Si", 0.1667, 0.6667, 0.4321], ["Si", 0.3333, 0.0, 0.4321], ["Si", 0.1667, 0.1667, 0.4321], ["Si", 0.3333, 0.5, 0.4321], ["Si", 0.5, 0.8333, 0.4321], ["Si", 0.5, 0.3333, 0.4321], ["Si", 0.6667, 0.6667, 0.4321], ["Si", 0.8333, 0.0, 0.4321], ["Si", 0.6667, 0.1667, 0.4321], ["Si", 0.8333, 0.5, 0.4321], ["Si", 0.0, 0.8333, 0.4321], ["Si", 0.0, 0.3333, 0.4321], ["C", 1.0, 0.5, 0.4185], ["C", 0.1667, 0.8333, 0.4185], ["C", 0.0, 0.0, 0.4185], ["C", 0.1667, 0.3333, 0.4185], ["C", 0.3333, 0.6667, 0.4185], ["C", 0.3333, 0.1667, 0.4185], ["C", 0.5, 0.5, 0.4185], ["C", 0.6667, 0.8333, 0.4185], ["C", 0.5, 1.0, 0.4185], ["C", 0.6667, 0.3333, 0.4185], ["C", 0.8333, 0.6667, 0.4185], ["C", 0.8333, 0.1667, 0.4185], ["Si", 1.0, 0.5, 0.3773], ["Si", 0.1667, 0.8333, 0.3773], ["Si", 0.0, 0.0, 0.3773], ["Si", 0.1667, 0.3333, 0.3773], ["Si", 0.3333, 0.6667, 0.3773], ["Si", 0.3333, 0.1667, 0.3773], ["Si", 0.5, 0.5, 0.3773], ["Si", 0.6667, 0.8333, 0.3773], ["Si", 0.5, 1.0, 0.3773], ["Si", 0.6667, 0.3333, 0.3773], ["Si", 0.8333, 0.6667, 0.3773], ["Si", 0.8333, 0.1667, 0.3773], ["C", 0.1667, 0.6667, 0.3635], ["C", 0.3333, 0.0, 0.3635], ["C", 0.1667, 0.1667, 0.3635], ["C", 0.3333, 0.5, 0.3635], ["C", 0.5, 0.8333, 0.3635], ["C", 0.5, 0.3333, 0.3635], ["C", 0.6667, 0.6667, 0.3635], ["C", 0.8333, 0.0, 0.3635], ["C", 0.6667, 0.1667, 0.3635], ["C", 0.8333, 0.5, 0.3635], ["C", 0.0, 0.8333, 0.3635], ["C", 0.0, 0.3333, 0.3635], ["H", 0.1667, 0.6667, 0.3402], ["H", 0.3333, 0.0, 0.3402], ["H", 0.1667, 0.1667, 0.3402], ["H", 0.3333, 0.5, 0.3402], ["H", 0.5, 0.8333, 0.3402], ["H", 0.5, 0.3333, 0.3402], ["H", 0.6667, 0.6667, 0.3402], ["H", 0.8333, 0.0, 0.3402], ["H", 0.6667, 0.1667, 0.3402], ["H", 0.8333, 0.5, 0.3402], ["H", 0.0, 0.8333, 0.3402], ["H", 0.0, 0.3333, 0.3402], ["Si", 0.0062, 0.5054, 0.0006], ["Si", 0.1691, 0.834, 0.9999], ["Si", 0.0037, 0.0026, 0.0076], ["Si", 0.1506, 0.3173, 0.9992], ["Si", 0.3409, 0.6633, 0.9967], ["Si", 0.3369, 0.169, 0.9968], ["Si", 0.5009, 0.4985, 0.9995], ["Si", 0.6706, 0.8427, 0.0002], ["Si", 0.5015, 0.9984, 0.0006], ["Si", 0.6669, 0.3348, 0.9994], ["Si", 0.8284, 0.6666, 0.9954], ["Si", 0.8304, 0.1779, 0.0018], ["C", 0.1735, 0.6704, 0.013], ["C", 0.334, 0.0015, 0.0129], ["C", 0.1719, 0.1658, 0.0146], ["C", 0.3286, 0.4916, 0.012], ["C", 0.5014, 0.8328, 0.0137], ["C", 0.5011, 0.3337, 0.013], ["C", 0.6663, 0.6702, 0.0124], ["C", 0.8378, 0.0086, 0.014], ["C", 0.6623, 0.1676, 0.0147], ["C", 0.8349, 0.503, 0.0122], ["C", 0.9983, 0.8311, 0.0124], ["C", 0.9991, 0.3368, 0.0149], ["Si", 0.1691, 0.6676, 0.0542], ["Si", 0.3337, 0.0006, 0.0542], ["Si", 0.1692, 0.1673, 0.0556], ["Si", 0.3319, 0.4982, 0.0537], ["Si", 0.4992, 0.8319, 0.0544], ["Si", 0.4999, 0.3327, 0.0542], ["Si", 0.6659, 0.6664, 0.0539], ["Si", 0.8337, 0.0016, 0.0557], ["Si", 0.6656, 0.1674, 0.0551], ["Si", 0.833, 0.5006, 0.0538], ["Si", 0.9995, 0.8318, 0.055], ["Si", 0.0002, 0.3347, 0.0552], ["C", 0.1667, 0.5, 0.0684], ["C", 0.3333, 0.8333, 0.0684], ["C", 0.1667, 1.0, 0.0684], ["C", 0.3333, 0.3333, 0.0684], ["C", 0.5, 0.6667, 0.0684], ["C", 0.5, 0.1667, 0.0684], ["C", 0.6667, 0.5, 0.0684], ["C", 0.8333, 0.8333, 0.0684], ["C", 0.6667, 1.0, 0.0684], ["C", 0.8333, 0.3333, 0.0684], ["C", 0.0, 0.6667, 0.0684], ["C", 0.0, 0.1667, 0.0684], ["Si", 0.1667, 0.5, 0.1096], ["Si", 0.3333, 0.8333, 0.1096], ["Si", 0.1667, 1.0, 0.1096], ["Si", 0.3333, 0.3333, 0.1096], ["Si", 0.5, 0.6667, 0.1096], ["Si", 0.5, 0.1667, 0.1096], ["Si", 0.6667, 0.5, 0.1096], ["Si", 0.8333, 0.8333, 0.1096], ["Si", 0.6667, 1.0, 0.1096], ["Si", 0.8333, 0.3333, 0.1096], ["Si", 0.0, 0.6667, 0.1096], ["Si", 0.0, 0.1667, 0.1096], ["C", 0.1667, 0.6667, 0.1233], ["C", 0.3333, 0.0, 0.1233], ["C", 0.1667, 0.1667, 0.1233], ["C", 0.3333, 0.5, 0.1233], ["C", 0.5, 0.8333, 0.1233], ["C", 0.5, 0.3333, 0.1233], ["C", 0.6667, 0.6667, 0.1233], ["C", 0.8333, 0.0, 0.1233], ["C", 0.6667, 0.1667, 0.1233], ["C", 0.8333, 0.5, 0.1233], ["C", 0.0, 0.8333, 0.1233], ["C", 0.0, 0.3333, 0.1233], ["Si", 0.1667, 0.6667, 0.1644], ["Si", 0.3333, 0.0, 0.1644], ["Si", 0.1667, 0.1667, 0.1644], ["Si", 0.3333, 0.5, 0.1644], ["Si", 0.5, 0.8333, 0.1644], ["Si", 0.5, 0.3333, 0.1644], ["Si", 0.6667, 0.6667, 0.1644], ["Si", 0.8333, 0.0, 0.1644], ["Si", 0.6667, 0.1667, 0.1644], ["Si", 0.8333, 0.5, 0.1644], ["Si", 0.0, 0.8333, 0.1644], ["Si", 0.0, 0.3333, 0.1644], ["C", 1.0, 0.5, 0.178], ["C", 0.1667, 0.8333, 0.178], ["C", 0.0, 0.0, 0.178], ["C", 0.1667, 0.3333, 0.178], ["C", 0.3333, 0.6667, 0.178], ["C", 0.3333, 0.1667, 0.178], ["C", 0.5, 0.5, 0.178], ["C", 0.6667, 0.8333, 0.178], ["C", 0.5, 1.0, 0.178], ["C", 0.6667, 0.3333, 0.178], ["C", 0.8333, 0.6667, 0.178], ["C", 0.8333, 0.1667, 0.178], ["Si", 1.0, 0.5, 0.2192], ["Si", 0.1667, 0.8333, 0.2192], ["Si", 0.0, 0.0, 0.2192], ["Si", 0.1667, 0.3333, 0.2192], ["Si", 0.3333, 0.6667, 0.2192], ["Si", 0.3333, 0.1667, 0.2192], ["Si", 0.5, 0.5, 0.2192], ["Si", 0.6667, 0.8333, 0.2192], ["Si", 0.5, 1.0, 0.2192], ["Si", 0.6667, 0.3333, 0.2192], ["Si", 0.8333, 0.6667, 0.2192], ["Si", 0.8333, 0.1667, 0.2192], ["C", 0.1667, 0.6667, 0.2329], ["C", 0.3333, 0.0, 0.2329], ["C", 0.1667, 0.1667, 0.2329], ["C", 0.3333, 0.5, 0.2329], ["C", 0.5, 0.8333, 0.2329], ["C", 0.5, 0.3333, 0.2329], ["C", 0.6667, 0.6667, 0.2329], ["C", 0.8333, 0.0, 0.2329], ["C", 0.6667, 0.1667, 0.2329], ["C", 0.8333, 0.5, 0.2329], ["C", 0.0, 0.8333, 0.2329], ["C", 0.0, 0.3333, 0.2329], ["H", 0.1667, 0.6667, 0.2562], ["H", 0.3333, 0.0, 0.2562], ["H", 0.1667, 0.1667, 0.2562], ["H", 0.3333, 0.5, 0.2562], ["H", 0.5, 0.8333, 0.2562], ["H", 0.5, 0.3333, 0.2562], ["H", 0.6667, 0.6667, 0.2562], ["H", 0.8333, 0.0, 0.2562], ["H", 0.6667, 0.1667, 0.2562], ["H", 0.8333, 0.5, 0.2562], ["H", 0.0, 0.8333, 0.2562], ["H", 0.0, 0.3333, 0.2562], ["O", 0.0228, 0.5135, 0.9651], ["Tb", 0.4777, 0.8222, 0.6641], ["O", 0.6984, 0.8832, 0.9655], ["N", 0.4696, 0.1148, 0.9025], ["O", 0.2981, 0.6323, 0.6942], ["O", 0.1667, 0.0144, 0.8671], ["O", 0.5021, 0.9932, 0.9651], ["Tb", 0.8491, 0.1269, 0.8107], ["Hf", 0.0819, 0.5285, 0.7292], ["O", 0.6683, 0.3273, 0.6326], ["Tb", 0.863, 0.5442, 0.8678], ["Tb", 0.3906, 0.8657, 0.7344], ["Tb", 0.8962, 0.785, 0.8144], ["O", 0.3853, 0.6349, 0.8302], ["O", 0.5313, 0.0978, 0.7451], ["N", 0.1953, 0.0983, 0.7411], ["O", 0.2901, 0.9159, 0.7754], ["O", 0.8112, 0.6807, 0.6926], ["O", 0.2698, 0.3269, 0.7939], ["O", 0.8236, 0.6749, 0.6338], ["O", 0.8625, 0.8934, 0.917], ["Hf", 0.1048, 0.8925, 0.7596], ["O", 0.2626, 0.3669, 0.8573], ["Tb", 0.1303, 0.8415, 0.6802], ["N", 0.3417, 0.1714, 0.9588], ["O", 0.1413, 0.3637, 0.7412], ["N", 0.0681, 0.0124, 0.6835], ["Tb", 0.9068, 0.0914, 0.9423], ["Tb", 0.8412, 0.8709, 0.6647], ["O", 0.7409, 0.5415, 0.8193], ["Tb", 0.8202, 0.2657, 0.6607], ["N", 0.9347, 0.3941, 0.8441], ["Tb", 0.654, 0.4947, 0.6642], ["N", 0.1073, 0.2606, 0.9639], ["N", 0.5865, 0.7921, 0.8756], ["O", 0.5208, 0.8739, 0.7842], ["N", 0.2301, 0.8525, 0.9088], ["Tb", 0.9963, 0.7936, 0.9259], ["Tb", 0.5032, 0.0893, 0.7973], ["Hf", 0.5527, 0.8406, 0.8347], ["Hf", 0.0498, 0.3343, 0.8712], ["N", 0.3406, 0.1639, 0.6345], ["N", 0.5344, 0.0121, 0.634], ["O", 0.8911, 0.7613, 0.863], ["N", 0.3753, 0.9593, 0.6882], ["O", 0.6518, 0.0678, 0.8364], ["O", 0.4454, 0.2268, 0.8232], ["Tb", 0.5114, 0.4428, 0.7999], ["Tb", 0.4425, 0.227, 0.7261], ["O", 0.5643, 0.8062, 0.7259], ["O", 0.9699, 0.5875, 0.9097], ["Tb", 0.6425, 0.7081, 0.9364], ["O", 0.6685, 0.3373, 0.9633], ["O", 0.37, 0.8908, 0.8364], ["O", 0.8145, 0.0702, 0.6805], ["Tb", 0.0165, 0.169, 0.7079], ["Tb", 0.2948, 0.4304, 0.9412], ["Hf", 0.1182, 0.1904, 0.7677], ["Tb", 0.8534, 0.3758, 0.9356], ["O", 0.224, 0.33, 0.6839], ["O", 0.656, 0.8291, 0.6337], ["O", 0.266, 0.6383, 0.756], ["O", 0.0429, 0.6995, 0.7987], ["Tb", 0.2191, 0.1735, 0.8338], ["N", 0.2143, 0.5075, 0.8986], ["O", 0.9946, 0.4726, 0.6339], ["Tb", 0.8399, 0.9291, 0.8722], ["O", 0.5032, 0.4999, 0.6335], ["O", 0.1685, 0.8374, 0.9636], ["N", 0.8865, 0.2117, 0.9022], ["N", 0.8762, 0.0839, 0.7582], ["O", 0.5696, 0.3597, 0.7631], ["Tb", 0.4002, 0.5536, 0.7293], ["O", 0.161, 0.8252, 0.6337], ["O", 0.5087, 0.4928, 0.9634], ["N", 0.8227, 0.6787, 0.9587], ["Hf", 0.3607, 0.007, 0.9407], ["N", 0.1336, 0.3182, 0.6316], ["Tb", 0.8674, 0.46, 0.7984], ["O", 0.7096, 0.3792, 0.8966], ["Hf", 0.3919, 0.5645, 0.8743], ["O", 0.6341, 0.2704, 0.6877], ["O", 0.9933, 0.0073, 0.6293], ["Hf", 0.1707, 0.4717, 0.6626], ["O", 0.1213, 0.7586, 0.727], ["Hf", 0.688, 0.8507, 0.7662], ["Tb", 0.7454, 0.5771, 0.7367], ["O", 0.7408, 0.2289, 0.7877], ["O", 0.8159, 0.1939, 0.9669], ["Hf", 0.3157, 0.9671, 0.874], ["O", 0.99, 0.1433, 0.8479], ["N", 0.8916, 0.4655, 0.748], ["O", 0.8731, 0.7867, 0.7621], ["O", 0.0777, 0.0147, 0.7963], ["Hf", 0.1725, 0.1701, 0.6522], ["Tb", 0.2605, 0.718, 0.8007], ["Tb", 0.191, 0.6543, 0.931], ["O", 0.5299, 0.4586, 0.7088], ["Hf", 0.4742, 0.1216, 0.6589], ["O", 0.4838, 0.501, 0.9059], ["Tb", 0.5302, 0.338, 0.9274], ["Tb", 0.7645, 0.2187, 0.7408], ["N", 0.9951, 0.391, 0.6923], ["Tb", 0.6813, 0.1756, 0.8783], ["N", 0.7432, 0.8771, 0.8133], ["O", 0.5787, 0.624, 0.7645], ["O", 0.3211, 0.653, 0.6338], ["N", 0.3573, 0.6494, 0.9601]]}, "definitions": "The barrier for holes is the channel's valence edge less the insulator's, and that for electrons is the insulator's conduction edge less the channel's. By our own rule, the glass's valence edge passes over one filled level for every 20 anions, which in oxides usually puts it 0.2 to 0.7 eV under the highest, and with nitrogen can put it further. Its conduction edge passes over up to as many empty levels that are spread over fewer than ten atoms.", "run_times": ["r²SCAN and HSE06 on the channel's crystal in our DFT code (8 atoms): 8 s on 16 vCPUs (Intel Xeon).", "melt, quench and vibrations of the glass with PET-MAD, 6 runs (97 atoms): 1,606 to 2,038 s each on 4 vCPUs (AMD EPYC).", "r²SCAN relaxation of the glass in our DFT code, 6 runs (97 atoms): 397 to 690 s each on 16 vCPUs (AMD EPYC, Intel Xeon).", "levels of the glass in our DFT code, once with HSE06 and twice with dielectric-dependent PBE0, 6 runs (97 atoms): 275 to 906 s each on 16 vCPUs (AMD EPYC, Intel Xeon).", "melt and quench of the insulator on the channel with PET-MAD, 10 runs (276 atoms): 806 to 1,476 s each on 16 vCPUs (AMD EPYC, Intel Xeon).", "r²SCAN relaxation of the stack in our DFT code, 10 runs (372 atoms): 258 to 613 s each on 16 vCPUs (AMD EPYC, Intel Xeon)."]}